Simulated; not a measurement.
{"formula": "SrCa2", "space_group": "I4/mmm", "property": "magnetic moments under pressure", "method": {"name": "r²SCAN, from cells of slightly less and more volume with the shape and atoms relaxed, at 0 K", "program": "dft", "known_error": "In our tests of r²SCAN on three strongly magnetic metals, the net moment's fall with pressure was within 12% of the measured one in two of them, but three times too small in YFe₂, and in 29 crystals whose d ln m/d ln V was 1 or more, another meta-GGA found no magnetic order in half, and typically differed by a factor of two in the rest."}, "caution": "Some of these results are doubtful; see the notes after them.", "structure": {"cell": {"a": 4.075, "c": 17.132}, "sites": [["Sr", "2a", 0, 0, 0], ["Ca", "4e", 0, 0, 0.3277]], "relaxed_in": "r²SCAN", "starting_structure": "a calculated one from the Alexandria database"}, "values": {"log_moment_slope_with_log_volume": null, "hydrostatic_bulk_modulus_GPa": 15.2}, "ground_state": {"method": "r²SCAN", "program": "dft", "energy_above_hull_meV_per_atom": 22, "magnetic_order": "ferromagnetic", "kind_of_order_is_decided_in_this_method": false}, "notes_on_the_results": {"notes": ["With 2% less and more volume (steps of 0.02 in ln V), and the shape and atoms relaxed, in the same magnetic order, the pressure changes by +0.31 and −0.30 GPa, which is a bulk modulus of 15.2 GPa. Each 1% of volume changes a by 0.34% and c by 0.31%.", "The moments are lost when stretched, so no slope is given. From the squeezed cell to the stretched one, the integral of the spin density's size is 0.084, 0.058 and 0.006 μB per atom.", "Its elastic constants didn't settle whether the structure is mechanically stable, and these results are for it with its symmetry kept.", "The remaining notes are on the crystal's structure and ground state.", "The magnetic order is undecided, since the lowest states are too close to rank with confidence. DFT often gives a metal weak moments that the real one lacks, so this one's may not be real."]}, "run_times": {"this_property": ["r²SCAN relaxation in a fixed cell, 7 runs (3 atoms, 1,600 k-points, spin-polarised): from 13 s (1 step) to 47 s (2 steps) on 16 vCPUs, summing to 4.2 min."]}}